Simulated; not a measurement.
{"formula": "Ce3MgAlS7", "space_group": "P6_3", "property": "a calculation that gave no result", "of": {"calculation": "a fit to the energies of spin orders", "settings": {"transition": "Curie"}}, "method": {"name": "a fit to the energies of spin orders, for the crystal as relaxed in r²SCAN", "program": "The DFT code for the ground state"}, "notes": ["The remaining notes are on the crystal's structure and ground state.", "r²SCAN leaves the 4f electron of trivalent Ce at the Fermi level, which can make an insulator a metal. A partly filled 4f shell has several states in r²SCAN, and a calculation can end in one that is up to 0.1 eV per atom above the lowest.", "r²SCAN can choose the wrong magnetic order, or give one to a crystal that really has none."], "caution": "The crystal's structure or ground state is in some doubt; see the notes after the results.", "structure": {"cell": {"a": 10.133, "c": 6.116}, "sites": [["Ce", "6c", 0.1421, 0.3767, 0], ["Mg", "2a", 0, 0, 0.2965], ["Al", "2b", "1/3", "2/3", 0.42], ["S", "2b", "1/3", "2/3", 0.7839], ["S", "6c", 0.0918, 0.2361, 0.5537], ["S", "6c", 0.1008, 0.5809, 0.2723]], "relaxed_in": "r²SCAN", "starting_structure": "a calculated one from the Materials Project"}, "ground_state": {"method": "r²SCAN", "program": "dft", "energy_above_hull_meV_per_atom": 0, "magnetic_order": "ferromagnetic", "kind_of_order_is_decided_in_this_method": false}, "notes_on_the_results": {"notes": ["The calculation in r²SCAN gave no ordering temperature. The couplings were to be fitted to the energies of collinear orders. 14 runs were made, in cells of up to 48 atoms, of which 4 are left out, for moments that changed their sizes or directions. The k-meshes have 24 to 45 points. That leaves too few to fix the couplings, so there are no values. Spins that turn over or change size with their order don't follow a Heisenberg model.", "The remaining notes are on the crystal's structure and ground state.", "The magnetic order is undecided, since the runs disagree on how the lowest states rank.", "Beside the open 4f shell of trivalent Ce, the gap in r²SCAN usually opens at the 4f levels, and one of this size was typically a third of HSE06's in our tests."]}, "run_times": {"this_calculation": ["r²SCAN single point, 14 runs (spin-polarised): from 7.4 min (24 atoms, 45 k-points) to 3.6 h (48 atoms, 24 k-points) on 16 vCPUs (AMD EPYC), summing to 12 h.", "r²SCAN single point, with its SCF unconverged (24 atoms, 45 k-points, spin-polarised): 6.1 min on 16 vCPUs (AMD EPYC).", "Together these used 196 vCPU-hours."]}}